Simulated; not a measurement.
{"material": "amorphous Nb₂O₅", "defect": "interstitial O", "method": "These results are calculated by density functional theory, in the hybrid HSE06 unless a key names another functional. The film is modelled by 6 periodic cells, with no surface, which were chosen from 8 for a low energy and a wide gap. First the learned potential PET-MAD-S 1.6 quenched them from the melt at about 60 K/ps, with springs to keep hot anions from pairing. r²SCAN then aged each by keeping whichever of over 100 local disturbances lowered it, and r²SCAN+rVV10 relaxed it to zero stress. Plain r²SCAN then relaxed its atoms once more. Each site is a random hollow of a cell. The film only relaxes about the defect, and isn't melted or annealed with it. The search can move the defect by a bond or more, and to another place at each charge. Our plane-wave PAW DFT code relaxed each charge at fixed volume and spin, first in r²SCAN (500 eV) from distorted starts and from the neighbouring charges' structures, and then in HSE06 (450 eV) from the best of those, at Γ. Spin–orbit coupling and zero-point motion are left out. Charged cells have Kumagai and Oba's correction, and vertical levels that of Gake et al., both in our own code, with the film's dielectric constants from perturbation theory in r²SCAN, at Γ in one to three of its cells.", "known_error": "In our tests, mostly on vacancies, H and main-group guests in oxides and nitrides, a site's thermodynamic level in HSE06 moved by 0.05 eV in VASP at the same structures (root mean square), by 0.2 in a cell four times as large, and by 0.2 with 60% more starts, which moved a mean of six sites by 0.1. Most hardly moved, and a few by 1 eV or more. Those starts moved HSE06's vertical levels by 0.4 eV, and formation energies in both HSE06 and r²SCAN by 0.2, apart from two sites in Si₃N₄. Where we compared them, HSE06's gaps of such cells lay from about 1.5 eV under measured ones (SiO₂ and AlN) to about 1 over (Nb₂O₅), so whether a level near an edge is in a real film's gap isn't settled.", "check_against_measurements": "In HSE06, eleven vertical levels in amorphous oxides were 0.9 eV from measured absorption, photoemission and detrapping energies (root mean square), which misses our bar of 0.6, though an absorption also has the attraction that these leave out. The error in a change was 1.2 eV, against 2.1 for predicting none. HSE06's thermodynamic levels in two silicate glasses failed against redox potentials in melts: under 80% of pairs were in order, and changes were worse than predicting none. A melt compensates each charge and these cells don't, and the errors follow the defect's charge, by about 1 eV for each unit.", "warnings": ["Some of these results are doubtful; see the notes after them."], "definitions": "A level is the Fermi level at which two relaxed charges are equal in energy, whatever barrier lies between them. A vertical level keeps the atoms of its first charge, and has no attraction between electron and hole. Each method's edges are its own highest filled and lowest empty levels of the same cell with nothing added. They can be tail states, and they and the film's own traps can lie on the miscoordinated atoms that a fast quench leaves. U is the level at which a charge gains an electron less that at which it loses one. It is given only at sites where every carrier is on or beside the defect, so its mean needn't be the difference of the mean levels. A carrier counts as spread if under about half of it lies in a sphere of 15 atoms' volume. So small a cell can't hold a shallow, hydrogen-like state. A state with no unpaired electron is spin-restricted. Each method has its own state of each charge, which is the lowest that it found, except that one with a spread carrier has to be 0.7 eV lower to count, and one with a carrier trapped elsewhere 0.5 eV. Charges that weren't tried can be lower, as the film itself can trap further carriers. A bond is any contact within 0.45 Å of the covalent radii's sum that no third atom bridges at over 80°. Formation energies have the Fermi level at the method's own valence edge, and exchange atoms with O₂ molecules. They leave out what the glass itself gained, where undoing the defect shows a gain. An atom's spin or share is that in its Voronoi cell.", "charges_tried": ["+1", "0", "−1", "−2"], "site": "4 of 6", "place_angstrom": [6.39, 4.39, 11.24], "the_host_cells_atoms_by_number_of_bonds_in_r2scan": {"Nb": {"5": 10, "6": 20}, "O": {"2": 56, "3": 18, "4": 1}}, "structure_before_relaxing_made_from_the_r2scan_host": {"lattice_angstrom": [[11.146, -0.055, -0.08], [-0.055, 11.798, -0.099], [-0.082, -0.099, 11.873]], "positions_angstrom": {"Nb1": [10.47, 2.58, 9.52], "Nb2": [3.68, 3.13, -0.03], "Nb3": [6.65, 0.6, 6.44], "Nb4": [0.26, 9.41, 7.47], "Nb5": [9.34, 5.57, 2.59], "Nb6": [10.39, 7.79, 9.98], "Nb7": [5.37, 7.51, 9.48], "Nb8": [9.34, 8.76, 0.7], "Nb9": [3.93, 10.33, 2.14], "Nb10": [6.55, 10.57, 11.23], "Nb11": [3.1, 10.38, 9.17], "Nb12": [10.72, 11.57, 2.55], "Nb13": [5.12, 1.11, 9.78], "Nb14": [1.64, 2.27, 4.47], "Nb15": [2.14, 8.48, 4.59], "Nb16": [8.11, 5.39, 8.42], "Nb17": [1.86, 1.75, 8.07], "Nb18": [5.87, 4.78, 1.79], "Nb19": [5.63, 8.73, 5.91], "Nb20": [1.47, 5.82, 3.43], "Nb21": [4.78, 4.15, 8.22], "Nb22": [3.64, 6.84, 0.79], "Nb23": [1.7, 0.52, 11.79], "Nb24": [6.46, 5.13, 5.18], "Nb25": [0.69, 5.01, 11.75], "Nb26": [6.64, 7.96, 3.22], "Nb27": [9.17, 11.28, 8.78], "Nb28": [8.69, 2.43, 3.81], "Nb29": [9.97, 0.53, 5.99], "Nb30": [5.19, 1.92, 3.35], "O31": [2.79, 11.34, 1.15], "O32": [0.78, 3.27, 8.57], "O33": [10.88, 1.05, 7.68], "O34": [3.73, 1.15, 11.25], "O35": [7.71, 8.61, 1.93], "O36": [5.5, 10.5, 0.78], "O37": [5.22, 9.15, 3.36], "O38": [7.05, 2.05, 2.93], "O39": [9.3, 6.78, 8.54], "O40": [10.98, 8.51, 11.62], "O41": [3.54, 8.6, 1.35], "O42": [7.61, 10.67, 9.28], "O43": [3.34, 0.56, 8.66], "O44": [4.88, 2.85, 1.57], "O45": [8.71, 8.02, 10.79], "O46": [10.67, 11.26, 4.52], "O47": [3.74, 8.68, 8.97], "O48": [4.46, 7.05, 11.06], "O49": [5.46, 6.65, 2.04], "O50": [0.68, 8.82, 5.71], "O51": [0.25, 0.19, 0.81], "O52": [9.5, 3.63, 2.65], "O53": [5.95, 8.1, 7.56], "O54": [1.2, 4.05, 4.24], "O55": [2.27, 4.12, 11.06], "O56": [5.87, 1.33, 8.02], "O57": [7.53, 4.72, 1.22], "O58": [9.52, 0.96, 10.0], "O59": [4.6, 4.92, 0.31], "O60": [10.79, 3.33, 11.17], "O61": [5.64, 4.2, 3.63], "O62": [5.65, 6.83, 4.95], "O63": [2.4, 6.55, 4.9], "O64": [10.42, 2.09, 4.99], "O65": [6.57, 4.01, 8.55], "O66": [7.74, 6.12, 3.52], "O67": [3.76, 8.74, 5.72], "O68": [7.66, 5.62, 6.64], "O69": [9.22, 3.83, 8.86], "O70": [1.75, 1.43, 6.16], "O71": [8.4, 0.6, 7.42], "O72": [2.17, 2.29, 0.83], "O73": [9.35, 0.8, 2.59], "O74": [4.86, 10.95, 9.82], "O75": [3.19, 3.01, 7.8], "O76": [5.92, 10.69, 6.22], "O77": [4.64, 3.03, 10.05], "O78": [1.69, 10.52, 7.75], "O79": [6.51, 0.75, 10.94], "O80": [1.98, 6.66, 0.03], "O81": [2.07, 10.57, 10.63], "O82": [9.48, 6.91, 1.29], "O83": [2.92, 5.59, 2.27], "O84": [1.12, 1.07, 3.18], "O85": [2.67, 10.02, 3.59], "O86": [4.35, 5.82, 8.65], "O87": [4.84, 0.18, 3.02], "O88": [6.87, 6.36, 9.53], "O89": [1.31, 7.75, 3.05], "O90": [8.31, 10.37, 0.1], "O91": [0.3, 5.17, 1.65], "O92": [8.21, 0.77, 5.09], "O93": [1.15, 1.26, 10.05], "O94": [5.22, 4.37, 6.32], "O95": [7.29, 8.69, 4.86], "O96": [10.28, 9.82, 2.03], "O97": [6.2, 8.87, 10.42], "O98": [3.42, 2.43, 4.03], "O99": [10.58, 6.01, 3.82], "O100": [10.81, 5.98, 10.52], "O101": [10.35, 9.77, 9.21], "O102": [9.87, 10.46, 6.92], "O103": [5.71, 1.64, 5.25], "O104": [7.9, 3.68, 4.92], "O105": [0.57, 7.92, 8.5], "O106": [6.39, 4.39, 11.24]}}, "gap_in_hse06_ev": 4.3, "gap_in_r2scan_ev": 3.21, "levels": [{"charges": "+1/0", "above_valence_edge_in_hse06_ev": 1.55, "below_conduction_edge_in_hse06_ev": 2.75, "above_valence_edge_in_r2scan_ev": 0.84}, {"charges": "0/−1", "above_valence_edge_in_hse06_ev": 2.95, "below_conduction_edge_in_hse06_ev": 1.35, "above_valence_edge_in_r2scan_ev": 1.92}, {"charges": "−1/−2", "above_valence_edge_in_hse06_ev": 1.42, "below_conduction_edge_in_hse06_ev": 2.88, "above_valence_edge_in_r2scan_ev": 0.71}, {"charges": "0/−2", "above_valence_edge_in_hse06_ev": 2.19, "below_conduction_edge_in_hse06_ev": 2.11, "above_valence_edge_in_r2scan_ev": 1.32}], "vertical_levels": [{"from_charge": "+1", "to_charge": "0", "above_valence_edge_in_hse06_ev": 3.53, "below_conduction_edge_in_hse06_ev": 0.77}, {"from_charge": "0", "to_charge": "+1", "above_valence_edge_in_hse06_ev": 0.01, "below_conduction_edge_in_hse06_ev": 4.29}, {"from_charge": "−1", "to_charge": "−2", "above_valence_edge_in_hse06_ev": 3.61, "below_conduction_edge_in_hse06_ev": 0.69}, {"from_charge": "−2", "to_charge": "−1", "above_valence_edge_in_hse06_ev": 0.07, "below_conduction_edge_in_hse06_ev": 4.23}], "u_by_charge_in_hse06_ev": {"0": 1.4, "−1": -1.53}, "states_in_hse06": [{"charge": "+1", "unpaired_electrons": 1, "carriers": "on or beside the defect", "lowest_of_the_charges_tried_at_fermi_levels": "below 1.55 eV", "formation_energy_in_hse06_ev": -0.83, "formation_energy_in_r2scan_ev": -0.26, "correction_included_in_hse06_ev": 0.12, "bonds_of_the_added_O": "O at 1.30, Nb at 2.13 Å", "O_atoms_that_moved_over_1.2_angstrom_and_may_have_moved_the_defect": 1, "new_bonds_between_anions": ["O57–O106 at 1.30 Å"], "atoms_with_most_spin": [{"atom": "O106", "spin": 0.58}, {"atom": "O57", "spin": 0.42, "from_the_added_atom_angstrom": 1.3, "bonds": "O at 1.30, Nb at 2.05 Å"}], "unpaired_electrons_tried_in_either_method": [1, 3], "starts": {"HSE06": 1, "r²SCAN": 26}, "largest_force_ev_per_angstrom": 0.022, "relaxed_positions_of_atoms_that_moved_over_0.15_angstrom": {"Nb5": [9.62, 5.69, 2.77], "Nb12": [10.59, 11.66, 2.5], "Nb14": [1.44, 2.27, 4.52], "Nb15": [2.27, 8.58, 4.6], "Nb18": [5.87, 4.52, 1.83], "Nb20": [1.67, 5.88, 3.57], "Nb22": [3.79, 6.8, 0.85], "Nb28": [8.49, 2.5, 3.71], "Nb30": [5.01, 1.89, 3.42], "O37": [5.3, 9.05, 3.27], "O38": [6.94, 2.52, 2.7], "O39": [9.29, 6.67, 8.65], "O44": [4.73, 2.78, 1.62], "O48": [4.59, 6.96, 11.1], "O49": [5.61, 6.45, 2.01], "O50": [0.79, 8.94, 5.67], "O52": [9.48, 3.76, 2.76], "O57": [7.65, 4.84, 0.88], "O59": [4.6, 4.82, 0.44], "O61": [5.46, 4.26, 3.65], "O63": [2.54, 6.65, 5.01], "O66": [7.87, 6.03, 3.46], "O67": [3.9, 8.8, 5.7], "O73": [9.22, 0.91, 2.55], "O76": [6.07, 10.7, 6.15], "O80": [2.12, 6.6, 0.12], "O82": [9.64, 6.99, 1.44], "O83": [3.05, 5.66, 2.39], "O84": [0.97, 1.16, 3.16], "O85": [2.82, 10.07, 3.58], "O89": [1.47, 7.78, 3.11], "O91": [0.37, 5.23, 1.77], "O92": [8.22, 0.94, 5.04], "O98": [3.32, 2.24, 4.01], "O99": [10.78, 6.12, 4.04], "O100": [10.94, 6.08, 10.6], "O105": [0.43, 7.89, 8.41], "O106": [7.11, 3.65, 12.22]}}, {"charge": "0", "unpaired_electrons": 0, "carriers": "on or beside the defect", "lowest_of_the_charges_tried_at_fermi_levels": "above 1.55 eV and below 2.19 eV", "formation_energy_in_hse06_ev": 0.72, "formation_energy_in_r2scan_ev": 0.59, "bonds_of_the_added_O": "O at 1.44, Nb at 1.90 Å", "O_atoms_that_moved_over_1.2_angstrom_and_may_have_moved_the_defect": 1, "new_bonds_between_anions": ["O57–O106 at 1.44 Å"], "other_minima": [{"uncorrected_energy_over_this_in_hse06_ev": 0.16, "unpaired_electrons": 0}, {"uncorrected_energy_over_this_in_hse06_ev": 0.48, "unpaired_electrons": 0}], "unpaired_electrons_tried_in_either_method": [0, 2], "starts": {"HSE06": 3, "r²SCAN": 27}, "largest_force_ev_per_angstrom": 0.017, "relaxed_positions_of_atoms_that_moved_over_0.15_angstrom": {"Nb5": [9.47, 5.7, 2.7], "Nb18": [5.93, 4.67, 1.68], "O52": [9.38, 3.77, 2.72], "O57": [7.69, 5.16, 0.99], "O73": [9.42, 0.94, 2.6], "O82": [9.63, 7.06, 1.43], "O99": [10.7, 6.05, 3.94], "O106": [7.27, 3.69, 12.66]}}, {"charge": "−1", "unpaired_electrons": 1, "carriers": "on or beside the defect", "formation_energy_in_hse06_ev": 3.67, "formation_energy_in_r2scan_ev": 2.51, "correction_included_in_hse06_ev": -0.04, "bonds_of_the_added_O": "Nb at 1.89, Nb at 1.93 Å", "O_atoms_that_moved_over_1.2_angstrom_and_may_have_moved_the_defect": 2, "atoms_with_most_spin": [{"atom": "O89", "spin": 0.81, "from_the_added_atom_angstrom": 7.0, "bonds": "Nb at 2.08, Nb at 2.09 Å"}, {"atom": "O83", "spin": 0.2, "from_the_added_atom_angstrom": 5.1, "bonds": "Nb at 1.98, Nb at 2.15, Nb at 2.23 Å"}], "other_minima": [{"uncorrected_energy_over_this_in_hse06_ev": 0.21, "unpaired_electrons": 1}], "unpaired_electrons_tried_in_either_method": [1], "starts": {"HSE06": 2, "r²SCAN": 28}, "largest_force_ev_per_angstrom": 0.038, "relaxed_positions_of_atoms_that_moved_over_0.15_angstrom": {"Nb1": [10.42, 2.68, 9.69], "Nb2": [3.88, 3.33, -0.17], "Nb4": [0.27, 9.33, 7.34], "Nb5": [9.01, 5.57, 2.51], "Nb7": [5.22, 7.43, 9.7], "Nb9": [3.99, 10.48, 2.04], "Nb15": [2.28, 8.37, 4.49], "Nb16": [7.94, 5.31, 8.5], "Nb18": [5.68, 4.73, 1.71], "Nb20": [1.06, 5.82, 3.59], "Nb21": [4.59, 4.2, 8.09], "Nb22": [3.6, 7.07, 1.05], "Nb23": [1.77, 0.81, 11.84], "Nb25": [0.97, 5.08, 11.73], "O31": [2.85, 11.59, 1.19], "O32": [0.47, 3.23, 8.46], "O33": [10.98, 0.75, 7.6], "O34": [3.81, 1.3, 11.29], "O35": [7.85, 8.45, 2.02], "O36": [5.57, 10.76, 0.71], "O37": [5.29, 9.21, 3.15], "O39": [9.22, 6.6, 8.7], "O41": [3.74, 8.91, 0.95], "O42": [7.76, 10.65, 9.31], "O44": [4.74, 2.74, 1.72], "O47": [3.62, 8.62, 9.31], "O48": [4.62, 6.75, 11.26], "O50": [0.88, 8.97, 5.59], "O51": [0.33, 0.38, 0.84], "O53": [5.84, 8.13, 7.66], "O55": [2.43, 4.31, 10.85], "O57": [7.52, 4.97, 1.43], "O59": [3.76, 5.0, 1.2], "O60": [10.85, 3.52, 11.25], "O63": [1.99, 6.53, 5.08], "O65": [6.37, 4.01, 8.44], "O66": [7.73, 6.21, 3.73], "O69": [9.01, 3.79, 9.1], "O72": [2.19, 2.55, 0.73], "O75": [2.95, 3.12, 7.7], "O77": [4.45, 2.98, 9.75], "O78": [1.75, 10.3, 7.83], "O80": [2.09, 6.83, 0.09], "O81": [2.08, 10.78, 10.69], "O82": [9.66, 6.8, 1.31], "O83": [2.74, 7.07, 2.83], "O85": [2.72, 9.83, 3.35], "O89": [0.76, 7.84, 3.16], "O91": [0.86, 5.19, 1.72], "O93": [1.14, 1.46, 10.08], "O94": [5.09, 4.44, 6.22], "O96": [10.25, 9.93, 1.9], "O98": [3.51, 2.4, 4.19], "O99": [10.42, 5.88, 3.87], "O100": [11.09, 6.08, 10.5], "O102": [9.85, 10.32, 6.86], "O105": [0.32, 7.78, 8.25], "O106": [5.55, 3.93, 11.78]}}, {"charge": "−2", "unpaired_electrons": 0, "lowest_of_the_charges_tried_at_fermi_levels": "above 2.19 eV", "formation_energy_in_hse06_ev": 5.09, "formation_energy_in_r2scan_ev": 3.22, "correction_included_in_hse06_ev": -0.02, "bonds_of_the_added_O": "Nb at 1.80, Nb at 2.03 Å", "O_atoms_that_moved_over_1.2_angstrom_and_may_have_moved_the_defect": 3, "other_minima": [{"uncorrected_energy_over_this_in_hse06_ev": 0.22, "unpaired_electrons": 0}, {"uncorrected_energy_over_this_in_hse06_ev": 0.32, "unpaired_electrons": 0}], "unpaired_electrons_tried_in_either_method": [0, 2], "starts": {"HSE06": 3, "r²SCAN": 14}, "largest_force_ev_per_angstrom": 0.039, "relaxed_positions_of_atoms_that_moved_over_0.15_angstrom": {"Nb3": [6.45, 0.6, 6.79], "Nb6": [10.52, 7.9, 10.02], "Nb7": [5.38, 7.59, 9.3], "Nb13": [5.1, 1.01, 9.63], "Nb16": [8.27, 5.57, 8.3], "Nb17": [1.94, 1.91, 8.1], "Nb19": [5.61, 8.91, 5.73], "Nb21": [5.06, 4.08, 8.44], "Nb22": [3.81, 6.82, 0.69], "Nb30": [5.15, 1.85, 3.56], "O33": [10.71, 1.12, 7.68], "O39": [9.5, 6.88, 8.5], "O42": [7.84, 10.65, 9.46], "O48": [4.63, 7.06, 11.02], "O53": [5.79, 8.34, 7.44], "O56": [5.66, -0.31, 8.18], "O60": [10.79, 3.46, 11.06], "O65": [5.81, 2.03, 8.02], "O68": [7.81, 5.71, 6.55], "O69": [9.32, 3.93, 8.71], "O70": [1.76, 1.6, 6.22], "O71": [8.26, 0.48, 7.47], "O74": [4.61, 10.91, 10.18], "O75": [3.27, 3.1, 7.98], "O76": [5.96, 10.74, 5.77], "O77": [4.79, 3.01, 10.15], "O79": [6.49, 0.67, 10.81], "O80": [2.13, 6.63, -0.02], "O81": [1.89, 10.6, 10.55], "O86": [4.54, 5.8, 8.74], "O88": [6.99, 6.7, 9.21], "O94": [5.38, 4.36, 6.5], "O100": [10.98, 6.08, 10.48], "O103": [5.57, 1.58, 5.36], "O105": [0.69, 8.01, 8.54], "O106": [6.8, 4.3, 8.87]}}], "notes_on_the_results": {"warnings": ["A later check found that this learned potential's quench tends to leave Nb₂O₅ too open. We haven't tested how that affects the defects."]}}